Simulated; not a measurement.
{"formula": "Ti3Pt4Sb4", "space_group": "I-42m", "property": "orbital make-up of the electronic states", "method": {"name": "r²SCAN, with Löwdin's projections of the states", "program": "our DFT code", "known_error": "In our tests on 61 crystals, our DFT code and VASP agreed within 0.05 eV on a centre and 1 point on a share nine times in ten, but another choice of orbitals often changes a share by 10 to 60% of itself, and typically moves a centre by 0.1 eV, or by 0.3 for an early metal's d and 0.7 for a metal's p."}, "notes": ["Our DFT code projects the states on free atoms' orbitals, made orthogonal by Löwdin's method, and our own script averages over energy, so counts and shares are approximate.", "A shell's centre is the mean energy of the middle 80% of its filled states, over all its element's atoms, and its marks are the means around their 10% and 90% points. Its count includes its share of the bonds, so a formally empty shell has one too.", "Energies are from the valence-band top, and states are counted down to −12 eV, or −17 for Ti 3d, Sb 5s and Sb 5p. A shell may have gaps between its marks, so its centre is a mean and needn't be a level. Weight in a distant band can pull a mark far out, and the centre too.", "The shares of the highest filled and the lowest empty state are means over any states that are degenerate with them. Those within 0.3 eV can differ, since a flatter band nearby can outweigh that state.", "The rest of the states lies in shells that aren't named, such as most elements' outer s, or in no orbital, as between the atoms. Most metals' empty p shells aren't projected on, so their neighbours' counts and shares take in part of that weight.", "These states are calculated without spin–orbit coupling, which would split Pt 5d and Sb 5p."], "caution": "The crystal's structure or ground state is in some doubt; see the notes after the results.", "structure": {"cell": {"a": 6.207, "c": 12.18}, "sites": [["Ti", "2a", 0, 0, 0], ["Ti", "4d", 0, 0.5, 0.25], ["Pt", "8i", 0.2319, 0.2319, 0.1309], ["Sb", "4c", 0, 0.5, 0], ["Sb", "4e", 0, 0, 0.2684]], "relaxed_in": "r²SCAN", "starting_structure": "a calculated one from the Open Quantum Materials Database"}, "values": {"filled_shells": {"Ti 3d": {"electrons_per_atom": 2.8, "centre_eV": -1.96, "lower_mark_eV": -5.2, "upper_mark_eV": -0.3}, "Pt 5d": {"electrons_per_atom": 9.0, "centre_eV": -3.99, "lower_mark_eV": -5.4, "upper_mark_eV": -2.2}, "Sb 5s": {"electrons_per_atom": 1.6, "centre_eV": -9.76, "lower_mark_eV": -10.9, "upper_mark_eV": -3.9}, "Sb 5p": {"electrons_per_atom": 3.6, "centre_eV": -3.34, "lower_mark_eV": -6.0, "upper_mark_eV": -0.6}}, "shares_within_0.3_eV_of_the_valence_band_top_percent": {"Ti 3d": 58, "Sb 5p": 25, "Pt 5d": 9, "Sb 5s": 1, "the rest": 7}, "shares_within_0.3_eV_of_the_conduction_band_bottom_percent": {"Ti 3d": 86, "Pt 5d": 6, "Sb 5p": 4, "Sb 5s": 1, "the rest": 3}, "shares_of_the_highest_filled_state_percent": {"Ti 3d": 50, "Sb 5p": 34, "Pt 5d": 7, "the rest": 9}, "shares_of_the_lowest_empty_state_percent": {"Ti 3d": 96, "Pt 5d": 2, "the rest": 2}}, "ground_state": {"method": "r²SCAN", "program": "our DFT code", "energy_above_hull_meV_per_atom": 0, "magnetic_order": "none"}, "notes_on_the_results": {"notes": ["The remaining notes are on the crystal's structure and ground state.", "Without spin–orbit coupling, a narrow gap in r²SCAN of a compound of Sb, Te, Hg or Tl can be too wide as well as too narrow."]}, "run_times": {"this_property": ["Our DFT code, r²SCAN single point with density of states (11 atoms, 6×6×6 k-mesh, 10×10×10 k-mesh for the density of states): 42 s on 16 vCPUs (AMD EPYC)."]}}